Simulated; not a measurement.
{"formula": "AgInBi2", "space_group": "P4/mmm", "property": "optical response and colour of a metal", "method": {"name": "r²SCAN+rVV10", "program": "dft", "known_error": "In our tests on 21 metals, its reflectance near 633 nm missed the measured one by 4 percentage points in the median, but by 19 to 28 in copper, TiN and AuAl₂, and in an earlier test by 38 in VN."}, "notes": ["The spectrum is that of independent particles, without local fields or spin–orbit coupling. The free electrons' damping isn't calculated, but taken as 0.1 eV. The transitions between bands are smeared by 0.1 eV, and their lifetimes, which would smooth peaks and dips, are left out.", "A reflectance is a flat surface's at normal incidence, and the colour is that of its mirror reflection in daylight. They and ε are means over polarisations. The film is free-standing and has that mean ε, and the sunlight is AM1.5G. The sphere is far smaller than the wavelength, and a value for a range is a mean over photon energy. The dip is the lowest clear local minimum from 390 to 750 nm, and its place is only rough.", "r²SCAN+rVV10 puts the filled d bands of Ag too high, so any transitions from them begin too low, in a true metal by some tenths of an eV.", "The lowest plasmon is taken as the first energy at which ε₁ rises through zero with an ε₂ under 2, or under 5 if that zero is sharp. The strongest peak of energy loss can lie far higher. Over 8 eV ε₁ often grazes zero, so the plasmon can be many eV wide, and another zero could have counted. Its energy hasn't been tested against measurement."], "values": {"unscreened_plasma_energy_of_free_electrons_eV": 6.95, "least_unscreened_plasma_energy_over_polarisations_eV": 6.02, "polarisation_of_plasmon_and_onset": "across c", "lowest_plasmon_eV": 11.66, "interband_onset_eV": null, "reflectance_percent": {"450 nm": 73, "550 nm": 70, "633 nm": 69, "650 nm": 68}, "permittivity_at_633_nm": {"ε1": -6.8, "ε2": 29}, "dip_in_reflectance": {"wavelength_nm": 740, "reflectance_percent": 64}, "interband_ε2": {"0.5 eV": 79, "0.75 eV": 59, "1 eV": 42, "1.25 eV": 46, "1.5 eV": 28, "2 eV": 29, "3 eV": 15, "5 eV": 3.5}, "plasmonic_quality_−ε1/ε2_at_633_nm": 0.23, "colour_CIELAB": {"L*": 87, "a*": 0, "b*": -2, "C*": 2}, "sunlight_absorbed_by_an_opaque_piece_percent": 26, "daylight_through_a_10_nm_film_percent": 13, "width_of_hyperbolic_range_eV": 0.0, "absorption_of_a_small_sphere_in_water_um2_per_um3": {"400 to 700 nm": 8.7, "700 to 1350 nm": 3.8}, "mean_interband_ε2_from_800_to_2500_nm": 49}, "structure": {"cell": {"a": 3.427, "c": 9.036}, "sites": [["Ag", "1a", 0, 0, 0], ["In", "1b", 0, 0, 0.5], ["Bi", "2h", 0.5, 0.5, 0.2215]], "relaxed_in": "r²SCAN+rVV10", "starting_structure": "a calculated one from the Alexandria database"}, "ground_state": {"method": "r²SCAN+rVV10", "program": "dft", "energy_above_hull_meV_per_atom": 155, "magnetic_order": "none"}, "notes_on_the_results": {"notes": ["The free electrons' plasma energy is 6.95 eV (7.4 across c and 6.0 along c). The plasmon is given for light polarised across c, where the crystal conducts best. With the transitions between bands, the lowest plasmon lies at 11.66 eV, where that polarisation's ε₁ rises through zero and ε₂, with the free electrons' part, is 0.55.", "Up to 8 eV, the mean ε₂ of the transitions between bands has local peaks of 79 at 0.5 eV and 28 at 2.1 eV. For light polarised across c, the ε₂ of the transitions between bands is already over 1 at 0.3 eV, the lowest energy that is looked at, so no onset is given. A clear window, in which it stays under 1 just above the plasmon, is looked for only where the plasmon lies under 5 eV.", "At 633 nm, by axis, ε is −21 + 26i across c and 22 + 34i along c. Depending on the polarisation, it reflects 75% across c and 57% along c, a contrast of 17 points by the unrounded values.", "Between 0.5 and 5 eV, a small sphere of it in water absorbs with its most prominent peak at 1.56 eV, where its cross-section for each volume is 7.4 μm² per μm³ and ε is −1.5 + 9.6i for the polarisation that absorbs most. By 5 eV that cross-section has risen further, to 98. The sphere's plasmon needs ε₁ near −3.5 and a small ε₂.", "From 1.58 eV to 2.27 eV, ε₁ is negative for one polarisation and positive for another. But to count as hyperbolic it has to be larger in size than ε₂ in both, and no such range is 0.05 eV wide. Within that stretch it comes nearest at 1.70 eV, where ε is −26 + 29i across c and 9.4 + 9.9i along c."]}, "run_times": {"this_property": ["r²SCAN+rVV10 single point with independent-particle optics (4 atoms, 588 k-points, 147-point k-mesh for the optics, 63 bands, k·p interpolation between the k-points): 26 s on 4 vCPUs (AMD EPYC)."]}}